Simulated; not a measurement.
{"material": "ZrNi₂Si₂ on SiGe(110)", "family": "metallic compounds on silicon and germanium", "design": {"semiconductor": "SiGe", "face": "(110)", "contact": "ZrNi2Si2"}, "name": "ZrNi₂Si₂ on SiGe(110)", "semiconductor": "SiGe", "semiconductor_face": "(110)", "contact": "ZrNi2Si2", "contact_structure": "relaxed from COD 1530965", "contact_space_group": "I4/mmm", "spin": "none, so any magnetic order is left out", "terminating_element": null, "segregated_element": null, "method": "Periodic cells of alternating semiconductor and contact, each with two interfaces and its own orientation of the contact, which takes the strain. The learned potential PET-MAD chose each cell's endings and arrangement. Our DFT code then relaxed all but the semiconductor's middle in r²SCAN (PAW, 480 eV). A barrier joins r²SCAN's Fermi level to the bulk's HSE06 band edges through the electrostatic potential in that middle, with spin–orbit coupling in the valence edge. It and the interface energy are means of the cell's two interfaces. The interface energy is against the bulk semiconductor and the strained contact, whose strain energy is the learned potential's, at the chemical potentials given, which are in the middle of any range that is left free, and against the pure element for any added atoms. That with no reservoir has each cell at the potentials that favour it least, of those that the two crystals allow. A relaxation has settled once its forces are under 0.12 eV/Å and the next step promises under 0.03 eV, or once they are under 0.35 eV/Å and two steps have gained under 0.03 eV.", "check_against_measurements": {"summary": "This method failed its comparison with measurements on such contacts. Against published barriers of 12 compound contacts on Si and Ge, half of them sputtered nitrides and most with one reading, it was 0.30 eV off (root mean square). The difference between two contacts was 0.36 eV off, which is worse than the 0.26 eV of predicting none, and had the right sign in only 7 of 18 pairs that differ by 0.2 eV or more. Three of the nitrides, including the worst miss, had an amorphous layer at the interface, which the calculation lacks, but it fails without them too. SiGe and interface energies are unchecked. So these values are this method's, and aren't known to be a real contact's.", "properties": {}}, "notes": ["every interface is clean and at 0 K; the search lets the outer 3 to 4 Å of each crystal mix, which for a reactive metal can take up most or all of the contact, as that may be only 11 Å thick", "the search is short and can miss the lowest arrangement, and the barriers have no image lowering or band bending", "the k-mesh is shifted to leave out the zone's centre, so states at a band's very edge aren't sampled; a negative barrier means that the Fermi level lies in the band, and its size is rough", "VASP supplied the band edges' small steps from the k-mesh to the true extrema, and the spin–orbit shift", "SiGe is an ordered crystal, which stands for the alloy with equal parts"], "electron_barrier_eV": 0.71, "hole_barrier_eV": 0.32, "hse06_band_gap_eV": 1.03, "interface_energy_J_per_m2": 1.35, "interface_energy_with_no_reservoir_J_per_m2": 2.11, "values_are": "means over the cells", "cells_without_a_result": 0, "barrier_standard_error_eV": 0.09, "barrier_standard_error_is": "from the difference between a cell's two interfaces", "chemical_potentials_against_the_elements_eV": {"Si": 0.01, "Ge": 0.01, "Zr": -2.14, "Ni": -1.06}, "cells": [{"contact_face": "(112)", "contact_strains_percent": [0.8, -1.4], "area_angstrom2": 87.0, "formula": "Ge52Ni36Si88Zr18", "electron_barrier_eV": 0.74, "hole_barrier_eV": 0.29, "interface_energy_J_per_m2": 1.29, "k_mesh": [6, 2, 1], "largest_force_eV_per_angstrom": 0.046, "relaxation_settled": true, "thickest_mixed_layer_angstrom": 0.0, "contact_atoms": 90, "contact_atoms_over_3.6_angstrom_from_the_semiconductors": 60, "structure_from_the_learned_potential": {"lattice_angstrom": [[0.0, 5.545, 0.0], [-15.682, 0.0, 0.0], [3.307, 2.439, 39.781]], "species": ["Ni", "Ni", "Ni", "Ni", "Ni", "Ni", "Zr", "Zr", "Zr", "Si", "Si", "Si", "Si", "Si", "Si", "Zr", "Zr", "Zr", "Ni", "Ni", "Ni", "Ni", "Ni", "Ni", "Si", "Si", "Si", "Si", "Si", "Si", "Si", "Ge", "Ge", "Ge", "Ge", "Ge", "Ge", "Ge", "Si", "Si", "Ge", "Si", "Si", "Si", "Si", "Si", "Si", "Ge", "Ge", "Ge", "Ge", "Si", "Si", "Si", "Si", "Ge", "Ge", "Ge", "Ge", "Si", "Si", "Si", "Si", "Ge", "Ge", "Ge", "Ge", "Si", "Si", "Si", "Si", "Ge", "Ge", "Ge", "Ge", "Si", "Si", "Si", "Si", "Ge", "Ge", "Ge", "Ge", "Si", "Si", "Si", "Si", "Ge", "Ge", "Ge", "Ge", "Si", "Si", "Si", "Si", "Ge", "Ge", "Ge", "Ge", "Si", "Si", "Si", "Si", "Ge", "Ge", "Ge", "Ge", "Si", "Si", "Ge", "Si", "Si", "Ge", "Ge", "Ge", "Si", "Ge", "Ge", "Ge", "Ge", "Si", "Si", "Si", "Ge", "Ge", "Si", "Ge", "Si", "Ge", "Si", "Si", "Si", "Si", "Si", "Ni", "Ni", "Ni", "Ni", "Ni", "Ni", "Zr", "Zr", "Zr", "Si", "Si", "Si", "Si", "Si", "Si", "Zr", "Zr", "Zr", "Ni", "Ni", "Ni", "Ni", "Ni", "Ni", "Si", "Si", "Si", "Si", "Si", "Si", "Zr", "Zr", "Zr", "Ni", "Ni", "Ni", "Ni", "Ni", "Ni", "Si", "Si", "Si", "Si", "Si", "Si", "Zr", "Zr", "Zr", "Ni", "Ni", "Ni", "Ni", "Ni", "Ni", "Si", "Si", "Si", "Si", "Si", "Si"], "cartesian_positions_angstrom": [[-15.019, 3.094, -16.399], [-12.417, 3.095, -16.399], [-1.974, 3.083, -16.396], [-9.781, 3.084, -16.396], [-4.567, 3.103, -16.396], [-7.188, 3.105, -16.395], [-0.652, 0.349, -16.402], [-11.106, 0.35, -16.403], [-5.878, 0.343, -16.405], [-13.719, 1.347, -15.833], [-8.462, 1.37, -15.75], [-3.295, 1.368, -15.749], [-0.65, 3.546, -14.65], [-11.106, 3.548, -14.65], [-5.878, 3.512, -14.638], [-3.251, 4.565, -14.205], [-8.506, 4.568, -14.205], [-13.719, 4.579, -14.117], [-12.467, 1.835, -14.024], [-14.97, 1.832, -14.024], [-1.944, 1.813, -13.989], [-9.811, 1.815, -13.988], [-7.145, 1.772, -13.905], [-4.614, 1.769, -13.903], [-11.137, 5.642, -13.475], [-0.618, 5.639, -13.476], [-5.88, 5.524, -13.326], [-13.716, 2.543, -12.144], [-9.715, 2.765, -11.987], [-2.04, 2.763, -11.989], [-5.87, 2.402, -11.845], [-0.006, 4.122, -11.667], [-11.746, 4.127, -11.664], [-7.587, 4.105, -11.641], [-4.157, 4.112, -11.64], [-2.015, 1.405, -9.918], [-13.716, 1.448, -9.931], [-9.734, 1.405, -9.918], [-15.682, 5.612, -9.802], [-11.752, 5.614, -9.798], [-5.875, 1.302, -9.729], [-7.82, 5.5, -9.722], [-3.932, 5.501, -9.718], [-13.719, 2.814, -7.926], [-1.946, 2.754, -7.897], [-9.808, 2.754, -7.897], [-5.878, 2.769, -7.835], [-15.688, 4.196, -7.859], [-11.746, 4.194, -7.858], [-7.854, 4.132, -7.783], [-3.897, 4.131, -7.781], [-11.768, 0.005, -5.88], [-7.85, 0.008, -5.862], [-3.909, 0.007, -5.862], [0.009, 0.005, -5.88], [-13.719, 1.414, -5.93], [-9.811, 1.394, -5.902], [-5.878, 1.381, -5.878], [-1.944, 1.394, -5.901], [-9.802, 2.772, -3.921], [-5.881, 2.772, -3.921], [-1.96, 2.772, -3.921], [-13.722, 2.772, -3.921], [-11.762, 4.158, -3.921], [-7.841, 4.158, -3.921], [-3.921, 4.158, -3.921], [0.0, 4.158, -3.921], [-7.841, 0.0, -1.96], [-3.921, 0.0, -1.96], [0.0, 0.0, -1.96], [-11.762, 0.0, -1.96], [-9.802, 1.386, -1.96], [-5.881, 1.386, -1.96], [-1.96, 1.386, -1.96], [-13.722, 1.386, -1.96], [-5.881, 2.772, 0.0], [-1.96, 2.772, 0.0], [-13.722, 2.772, 0.0], [-9.802, 2.772, 0.0], [-7.841, 4.158, 0.0], [-3.921, 4.158, 0.0], [0.0, 4.158, 0.0], [-11.762, 4.158, 0.0], [-3.921, 0.0, 1.96], [0.0, 0.0, 1.96], [-11.762, 0.0, 1.96], [-7.841, 0.0, 1.96], [-5.881, 1.386, 1.96], [-1.96, 1.386, 1.96], [-13.722, 1.386, 1.96], [-9.802, 1.386, 1.96], [-1.96, 2.772, 3.921], [-13.722, 2.772, 3.921], [-9.802, 2.772, 3.921], [-5.881, 2.772, 3.921], [-3.921, 4.158, 3.921], [0.0, 4.158, 3.921], [-11.762, 4.158, 3.921], [-7.841, 4.158, 3.921], [0.0, 0.009, 5.868], [-11.746, -0.005, 5.899], [-7.846, -0.031, 5.934], [-3.943, -0.013, 5.905], [-1.976, 1.374, 5.855], [-13.706, 1.384, 5.87], [-9.793, 1.387, 5.889], [-5.894, 1.38, 5.878], [-1.991, 2.798, 7.771], [-13.695, 2.808, 7.795], [-15.682, 4.148, 7.807], [-5.886, 2.724, 7.865], [-9.813, 2.737, 7.879], [-3.947, 4.164, 7.897], [-11.744, 4.19, 7.898], [-7.847, 4.117, 7.935], [-15.681, 0.103, 9.669], [-1.97, 1.395, 9.668], [-13.738, 1.452, 9.74], [-5.883, 1.292, 9.789], [-9.795, 1.344, 9.84], [-11.82, 0.008, 9.911], [-3.872, 5.496, 9.933], [-7.852, 5.466, 9.964], [-1.75, 2.801, 11.638], [-5.861, 2.842, 11.682], [-14.001, 2.796, 11.719], [-15.665, 4.538, 11.75], [-9.772, 2.819, 11.741], [-11.833, 4.16, 11.931], [-3.832, 4.206, 11.956], [-7.879, 4.379, 12.106], [-15.617, 1.46, 13.326], [-10.389, 1.336, 13.471], [-5.226, 1.324, 13.48], [-1.214, 5.22, 13.925], [-14.367, 5.206, 13.96], [-3.896, 5.149, 13.972], [-6.565, 5.121, 13.994], [-11.71, 5.167, 14.011], [-9.064, 5.135, 14.014], [-7.811, 2.383, 14.112], [-2.593, 2.406, 14.204], [-13.017, 2.407, 14.215], [-15.648, 3.459, 14.646], [-5.197, 3.422, 14.649], [-10.413, 3.425, 14.66], [-2.55, 0.049, 15.745], [-13.051, 0.048, 15.771], [-7.799, 0.067, 15.821], [-15.644, 1.075, 16.397], [-5.191, 1.069, 16.395], [-10.413, 1.069, 16.396], [-3.868, 3.88, 16.394], [-1.274, 3.858, 16.401], [-6.5, 3.866, 16.4], [-14.332, 3.854, 16.405], [-9.097, 3.866, 16.403], [-11.735, 3.874, 16.407], [-2.576, 2.08, 16.958], [-7.798, 2.096, 16.95], [-13.028, 2.08, 16.969], [-5.184, 4.328, 18.173], [-10.414, 4.325, 18.177], [-15.644, 4.323, 18.176], [-7.8, 5.352, 18.722], [-13.032, 5.341, 18.715], [-2.572, 5.345, 18.71], [-3.88, 2.57, 18.723], [-9.106, 2.568, 18.724], [-14.34, 2.564, 18.732], [-6.488, 2.571, 18.724], [-11.717, 2.566, 18.729], [-1.265, 2.563, 18.727], [-5.185, 0.818, 19.284], [-10.413, 0.816, 19.286], [-15.643, 0.813, 19.285], [-7.798, 3.041, 20.498], [-13.028, 3.038, 20.502], [-2.573, 3.045, 20.499], [-10.414, 4.048, 21.056], [-15.646, 4.058, 21.069], [-5.183, 4.06, 21.068], [-6.491, 1.29, 21.058], [-11.723, 1.282, 21.058], [-1.268, 1.292, 21.056], [-9.101, 1.286, 21.057], [-14.333, 1.285, 21.06], [-3.874, 1.293, 21.055], [-7.795, 5.077, 21.609], [-13.03, 5.074, 21.61], [-2.572, 5.08, 21.609], [-10.412, 1.755, 22.83], [-15.64, 1.776, 22.824], [-5.184, 1.778, 22.824]]}, "structure_relaxed_in_r2scan": {"lattice_angstrom": [[0.0, 5.545, 0.0], [-15.682, 0.0, 0.0], [3.302, 2.48, 39.697]], "species": ["Ni", "Ni", "Ni", "Ni", "Ni", "Ni", "Zr", "Zr", "Zr", "Si", "Si", "Si", "Si", "Si", "Si", "Zr", "Zr", "Zr", "Ni", "Ni", "Ni", "Ni", "Ni", "Ni", "Si", "Si", "Si", "Si", "Si", "Si", "Si", "Ge", "Ge", "Ge", "Ge", "Ge", "Ge", "Ge", "Si", "Si", "Ge", "Si", "Si", "Si", "Si", "Si", "Si", "Ge", "Ge", "Ge", "Ge", "Si", "Si", "Si", "Si", "Ge", "Ge", "Ge", "Ge", "Si", "Si", "Si", "Si", "Ge", "Ge", "Ge", "Ge", "Si", "Si", "Si", "Si", "Ge", "Ge", "Ge", "Ge", "Si", "Si", "Si", "Si", "Ge", "Ge", "Ge", "Ge", "Si", "Si", "Si", "Si", "Ge", "Ge", "Ge", "Ge", "Si", "Si", "Si", "Si", "Ge", "Ge", "Ge", "Ge", "Si", "Si", "Si", "Si", "Ge", "Ge", "Ge", "Ge", "Si", "Si", "Ge", "Si", "Si", "Ge", "Ge", "Ge", "Si", "Ge", "Ge", "Ge", "Ge", "Si", "Si", "Si", "Ge", "Ge", "Si", "Ge", "Si", "Ge", "Si", "Si", "Si", "Si", "Si", "Ni", "Ni", "Ni", "Ni", "Ni", "Ni", "Zr", "Zr", "Zr", "Si", "Si", "Si", "Si", "Si", "Si", "Zr", "Zr", "Zr", "Ni", "Ni", "Ni", "Ni", "Ni", "Ni", "Si", "Si", "Si", "Si", "Si", "Si", "Zr", "Zr", "Zr", "Ni", "Ni", "Ni", "Ni", "Ni", "Ni", "Si", "Si", "Si", "Si", "Si", "Si", "Zr", "Zr", "Zr", "Ni", "Ni", "Ni", "Ni", "Ni", "Ni", "Si", "Si", "Si", "Si", "Si", "Si"], "cartesian_positions_angstrom": [[-15.004, 3.071, -16.377], [-12.429, 3.068, -16.371], [-1.986, 3.051, -16.368], [-9.765, 3.053, -16.364], [-4.554, 3.071, -16.365], [-7.199, 3.071, -16.365], [-0.643, 0.33, -16.35], [-11.106, 0.327, -16.35], [-5.879, 0.315, -16.373], [-13.717, 1.323, -15.816], [-8.457, 1.339, -15.722], [-3.298, 1.34, -15.721], [-0.65, 3.525, -14.644], [-11.103, 3.524, -14.641], [-5.875, 3.498, -14.627], [-3.259, 4.523, -14.181], [-8.493, 4.522, -14.182], [-13.716, 4.559, -14.1], [-12.466, 1.831, -14.016], [-14.968, 1.834, -14.02], [-1.941, 1.805, -13.978], [-9.811, 1.804, -13.975], [-7.123, 1.761, -13.896], [-4.629, 1.76, -13.894], [-11.142, 5.646, -13.48], [-0.609, 5.647, -13.483], [-5.879, 5.499, -13.341], [-13.718, 2.531, -12.148], [-9.711, 2.766, -11.98], [-2.041, 2.766, -11.982], [-5.878, 2.398, -11.862], [-0.017, 4.121, -11.667], [-11.733, 4.121, -11.667], [-7.577, 4.108, -11.612], [-4.176, 4.104, -11.614], [-2.033, 1.416, -9.911], [-13.719, 1.47, -9.923], [-9.722, 1.416, -9.91], [-15.682, 5.628, -9.808], [-11.755, 5.627, -9.808], [-5.878, 1.315, -9.728], [-7.814, 5.503, -9.7], [-3.941, 5.503, -9.703], [-13.719, 2.84, -7.926], [-1.951, 2.763, -7.89], [-9.805, 2.762, -7.889], [-5.878, 2.778, -7.828], [-15.696, 4.207, -7.86], [-11.742, 4.207, -7.86], [-7.854, 4.131, -7.769], [-3.902, 4.133, -7.771], [-11.768, 0.009, -5.88], [-7.85, 0.011, -5.858], [-3.908, 0.011, -5.858], [0.009, 0.009, -5.881], [-13.72, 1.42, -5.935], [-9.814, 1.394, -5.898], [-5.879, 1.381, -5.877], [-1.945, 1.395, -5.899], [-9.802, 2.772, -3.921], [-5.881, 2.772, -3.921], [-1.96, 2.772, -3.921], [-13.722, 2.772, -3.921], [-11.762, 4.158, -3.921], [-7.841, 4.158, -3.921], [-3.921, 4.158, -3.921], [0.0, 4.158, -3.921], [-7.841, 0.0, -1.96], [-3.921, 0.0, -1.96], [0.0, 0.0, -1.96], [-11.762, 0.0, -1.96], [-9.802, 1.386, -1.96], [-5.881, 1.386, -1.96], [-1.96, 1.386, -1.96], [-13.722, 1.386, -1.96], [-5.881, 2.772, 0.0], [-1.96, 2.772, 0.0], [-13.722, 2.772, 0.0], [-9.802, 2.772, 0.0], [-7.841, 4.158, 0.0], [-3.921, 4.158, 0.0], [0.0, 4.158, 0.0], [-11.762, 4.158, 0.0], [-3.921, 0.0, 1.96], [0.0, 0.0, 1.96], [-11.762, 0.0, 1.96], [-7.841, 0.0, 1.96], [-5.881, 1.386, 1.96], [-1.96, 1.386, 1.96], [-13.722, 1.386, 1.96], [-9.802, 1.386, 1.96], [-1.96, 2.772, 3.921], [-13.722, 2.772, 3.921], [-9.802, 2.772, 3.921], [-5.881, 2.772, 3.921], [-3.921, 4.158, 3.921], [0.0, 4.158, 3.921], [-11.762, 4.158, 3.921], [-7.841, 4.158, 3.921], [0.001, 0.006, 5.872], [-11.743, -0.007, 5.896], [-7.844, -0.039, 5.941], [-3.941, -0.014, 5.905], [-1.976, 1.37, 5.855], [-13.707, 1.377, 5.866], [-9.792, 1.381, 5.888], [-5.894, 1.375, 5.88], [-1.983, 2.794, 7.767], [-13.697, 2.804, 7.783], [-15.682, 4.14, 7.81], [-5.876, 2.704, 7.871], [-9.817, 2.717, 7.88], [-3.941, 4.153, 7.896], [-11.746, 4.177, 7.888], [-7.845, 4.088, 7.943], [-15.672, 0.095, 9.672], [-1.96, 1.397, 9.672], [-13.736, 1.45, 9.727], [-5.884, 1.273, 9.814], [-9.795, 1.316, 9.85], [-11.832, -0.016, 9.903], [-3.855, 5.482, 9.928], [-7.852, 5.44, 9.961], [-1.725, 2.809, 11.633], [-5.851, 2.845, 11.701], [-14.021, 2.786, 11.692], [-15.659, 4.546, 11.774], [-9.784, 2.804, 11.74], [-11.84, 4.141, 11.937], [-3.83, 4.207, 11.978], [-7.882, 4.39, 12.134], [-15.614, 1.467, 13.364], [-10.377, 1.315, 13.493], [-5.238, 1.308, 13.506], [-1.201, 5.212, 13.929], [-14.381, 5.203, 13.958], [-3.901, 5.151, 13.988], [-6.564, 5.106, 14.014], [-11.707, 5.162, 14.013], [-9.06, 5.123, 14.033], [-7.811, 2.393, 14.124], [-2.58, 2.438, 14.204], [-13.028, 2.44, 14.214], [-15.642, 3.464, 14.655], [-5.193, 3.431, 14.665], [-10.413, 3.434, 14.669], [-2.542, 0.067, 15.736], [-13.052, 0.069, 15.76], [-7.796, 0.08, 15.83], [-15.636, 1.09, 16.398], [-5.195, 1.078, 16.372], [-10.406, 1.079, 16.372], [-3.853, 3.902, 16.389], [-1.284, 3.879, 16.39], [-6.514, 3.88, 16.403], [-14.317, 3.88, 16.398], [-9.085, 3.882, 16.397], [-11.75, 3.894, 16.396], [-2.577, 2.098, 16.945], [-7.802, 2.112, 16.95], [-13.024, 2.099, 16.954], [-5.178, 4.334, 18.158], [-10.415, 4.335, 18.155], [-15.648, 4.331, 18.158], [-7.796, 5.359, 18.717], [-13.034, 5.35, 18.703], [-2.569, 5.355, 18.707], [-3.89, 2.573, 18.704], [-9.124, 2.585, 18.71], [-14.348, 2.576, 18.707], [-6.476, 2.584, 18.707], [-11.707, 2.577, 18.71], [-1.259, 2.572, 18.703], [-5.189, 0.83, 19.262], [-10.411, 0.832, 19.263], [-15.643, 0.828, 19.262], [-7.8, 3.046, 20.466], [-13.026, 3.047, 20.467], [-2.574, 3.053, 20.466], [-10.417, 4.065, 21.009], [-15.646, 4.07, 21.018], [-5.18, 4.074, 21.024], [-6.504, 1.301, 21.023], [-11.738, 1.291, 21.02], [-1.277, 1.308, 21.026], [-9.087, 1.291, 21.019], [-14.326, 1.304, 21.023], [-3.869, 1.305, 21.025], [-7.795, 5.087, 21.572], [-13.037, 5.088, 21.567], [-2.57, 5.093, 21.57], [-10.412, 1.768, 22.773], [-15.64, 1.786, 22.779], [-5.191, 1.786, 22.78]]}}, {"contact_face": "(001)", "contact_strains_percent": [4.5, -1.4], "area_angstrom2": 87.0, "formula": "Ge51Ni37Si89Zr24", "electron_barrier_eV": 0.79, "hole_barrier_eV": 0.24, "interface_energy_J_per_m2": 1.33, "k_mesh": [4, 2, 1], "largest_force_eV_per_angstrom": 0.073, "relaxation_settled": true, "thickest_mixed_layer_angstrom": 0.0, "contact_atoms": 101, "contact_atoms_over_3.6_angstrom_from_the_semiconductors": 80, "structure_from_the_learned_potential": {"lattice_angstrom": [[7.841, 0.0, 0.0], [0.0, 11.089, 0.0], [3.883, 4.544, 41.173]], "species": ["Si", "Si", "Si", "Si", "Si", "Si", "Zr", "Zr", "Zr", "Zr", "Zr", "Zr", "Si", "Si", "Si", "Si", "Ge", "Ge", "Si", "Si", "Ge", "Ge", "Si", "Si", "Si", "Si", "Ge", "Ge", "Ge", "Ge", "Si", "Si", "Si", "Si", "Ge", "Ge", "Si", "Si", "Ge", "Ge", "Si", "Si", "Si", "Si", "Ge", "Ge", "Ge", "Ge", "Si", "Si", "Si", "Si", "Ge", "Ge", "Ge", "Ge", "Si", "Si", "Si", "Si", "Ge", "Ge", "Ge", "Ge", "Si", "Si", "Si", "Si", "Ge", "Ge", "Ge", "Ge", "Si", "Si", "Si", "Si", "Ge", "Ge", "Ge", "Ge", "Si", "Si", "Si", "Si", "Ge", "Ge", "Ge", "Ge", "Si", "Si", "Si", "Si", "Ge", "Ge", "Ge", "Ge", "Ge", "Ge", "Si", "Si", "Ge", "Ge", "Si", "Si", "Si", "Si", "Ge", "Ge", "Si", "Si", "Ge", "Ge", "Ge", "Ge", "Ge", "Si", "Ni", "Zr", "Zr", "Zr", "Zr", "Zr", "Zr", "Si", "Si", "Si", "Si", "Si", "Si", "Ni", "Ni", "Ni", "Ni", "Ni", "Ni", "Ni", "Ni", "Ni", "Ni", "Ni", "Ni", "Si", "Si", "Si", "Si", "Si", "Si", "Zr", "Zr", "Zr", "Zr", "Zr", "Zr", "Si", "Si", "Si", "Si", "Si", "Si", "Ni", "Ni", "Ni", "Ni", "Ni", "Ni", "Ni", "Ni", "Ni", "Ni", "Ni", "Ni", "Si", "Si", "Si", "Si", "Si", "Si", "Zr", "Zr", "Zr", "Zr", "Zr", "Zr", "Si", "Si", "Si", "Si", "Si", "Si", "Ni", "Ni", "Ni", "Ni", "Ni", "Ni", "Ni", "Ni", "Ni", "Ni", "Ni", "Ni"], "cartesian_positions_angstrom": [[5.912, 6.11, -15.561], [1.992, 6.11, -15.561], [1.989, 2.373, -15.568], [5.91, 2.373, -15.568], [5.912, 9.706, -15.478], [1.992, 9.706, -15.478], [0.034, 0.406, -14.595], [3.954, 0.406, -14.595], [3.949, 7.915, -14.436], [0.029, 7.915, -14.436], [0.033, 4.252, -14.448], [3.954, 4.252, -14.448], [5.924, 1.81, -13.327], [2.003, 1.81, -13.327], [1.993, 6.1, -13.243], [5.914, 6.1, -13.243], [0.024, 9.783, -12.176], [3.944, 9.783, -12.176], [5.904, 8.195, -12.001], [1.984, 8.195, -12.001], [7.831, 4.326, -11.635], [3.91, 4.326, -11.635], [5.871, 2.972, -11.38], [1.95, 2.972, -11.38], [7.848, 10.954, -9.962], [3.927, 10.954, -9.962], [5.894, 7.04, -9.83], [1.973, 7.04, -9.83], [5.887, 1.256, -9.765], [1.967, 1.256, -9.765], [3.932, 5.681, -9.733], [0.011, 5.681, -9.733], [5.887, 2.728, -7.85], [1.966, 2.728, -7.85], [7.845, 9.715, -7.88], [3.925, 9.715, -7.88], [5.884, 8.353, -7.845], [1.964, 8.353, -7.845], [3.928, 4.15, -7.858], [0.008, 4.15, -7.858], [0.003, 0.005, -5.9], [0.002, 5.532, -5.889], [3.924, 0.005, -5.9], [3.922, 5.532, -5.889], [5.884, 6.928, -5.895], [5.886, 1.389, -5.867], [1.964, 6.928, -5.895], [1.965, 1.389, -5.867], [1.96, 2.772, -3.921], [1.96, 8.317, -3.921], [5.881, 2.772, -3.921], [5.881, 8.317, -3.921], [0.0, 9.703, -3.921], [0.0, 4.158, -3.921], [3.921, 9.703, -3.921], [3.921, 4.158, -3.921], [3.921, 5.545, -1.96], [3.921, 0.0, -1.96], [0.0, 5.545, -1.96], [0.0, 0.0, -1.96], [1.96, 1.386, -1.96], [1.96, 6.931, -1.96], [5.881, 1.386, -1.96], [5.881, 6.931, -1.96], [5.881, 8.317, 0.0], [5.881, 2.772, 0.0], [1.96, 8.317, 0.0], [1.96, 2.772, 0.0], [3.921, 4.158, 0.0], [3.921, 9.703, 0.0], [0.0, 4.158, 0.0], [0.0, 9.703, 0.0], [0.0, 0.0, 1.96], [0.0, 5.545, 1.96], [3.921, 0.0, 1.96], [3.921, 5.545, 1.96], [5.881, 6.931, 1.96], [5.881, 1.386, 1.96], [1.96, 6.931, 1.96], [1.96, 1.386, 1.96], [1.96, 2.772, 3.921], [1.96, 8.317, 3.921], [5.881, 2.772, 3.921], [5.881, 8.317, 3.921], [0.0, 9.703, 3.921], [0.0, 4.158, 3.921], [3.921, 9.703, 3.921], [3.921, 4.158, 3.921], [3.917, 5.54, 5.868], [3.917, 0.007, 5.904], [-0.004, 5.56, 5.845], [-0.004, -0.014, 5.909], [1.949, 1.363, 5.895], [1.959, 6.962, 5.906], [5.887, 1.363, 5.894], [5.877, 6.962, 5.906], [3.918, 4.008, 7.71], [-0.003, 4.078, 7.699], [1.948, 8.417, 7.854], [5.881, 8.417, 7.855], [3.915, 9.798, 7.924], [-0.005, 9.818, 7.96], [5.902, 2.673, 7.914], [1.933, 2.674, 7.914], [3.919, 5.6, 9.416], [-0.001, 5.638, 9.468], [1.989, 6.976, 9.724], [5.852, 6.975, 9.725], [-0.004, 11.042, 10.126], [3.916, 10.778, 10.175], [1.806, 1.733, 10.217], [6.026, 1.73, 10.219], [3.919, 4.211, 11.272], [-0.002, 4.033, 11.15], [-0.01, 8.814, 11.254], [3.912, 8.726, 11.309], [3.913, 1.578, 11.328], [1.97, 10.647, 12.479], [5.855, 10.646, 12.48], [1.953, 7.015, 12.548], [5.875, 7.016, 12.55], [5.886, 3.083, 12.769], [1.947, 3.083, 12.77], [3.914, 5.059, 13.568], [-0.006, 1.291, 13.594], [-0.006, 5.065, 13.49], [3.915, 1.318, 13.605], [3.912, 8.821, 13.626], [-0.008, 8.827, 13.637], [5.892, 5.07, 14.763], [1.938, 5.07, 14.763], [1.952, 8.766, 14.81], [5.875, 8.766, 14.811], [5.877, 1.328, 14.869], [1.955, 1.328, 14.87], [3.915, 6.923, 14.843], [-0.006, 6.914, 14.835], [3.916, 10.611, 14.937], [-0.006, 3.203, 14.903], [-0.005, 10.61, 14.952], [3.915, 3.202, 14.932], [5.878, 3.228, 16.065], [5.871, 10.577, 16.118], [5.876, 6.903, 16.05], [1.951, 3.228, 16.065], [1.96, 10.577, 16.118], [1.954, 6.903, 16.05], [3.914, 5.067, 17.218], [3.914, 1.36, 17.254], [3.914, 8.74, 17.241], [-0.006, 5.067, 17.213], [-0.006, 1.362, 17.245], [-0.007, 8.739, 17.245], [5.875, 3.221, 18.394], [5.874, 10.585, 18.429], [5.875, 6.9, 18.38], [1.953, 3.221, 18.394], [1.954, 10.584, 18.429], [1.954, 6.9, 18.381], [3.914, 3.221, 19.562], [3.914, 10.586, 19.583], [3.915, 6.903, 19.567], [-0.006, 3.22, 19.563], [-0.006, 10.586, 19.582], [-0.006, 6.903, 19.568], [5.876, 5.065, 19.666], [5.875, 1.367, 19.654], [5.876, 8.73, 19.679], [1.955, 5.065, 19.666], [1.955, 1.367, 19.654], [1.955, 8.73, 19.679], [3.916, 5.06, 20.842], [3.915, 1.361, 20.816], [3.916, 8.742, 20.855], [-0.005, 5.06, 20.842], [-0.006, 1.361, 20.815], [-0.005, 8.742, 20.855], [1.954, 6.904, 22.015], [1.954, 3.208, 21.978], [1.955, 10.596, 21.987], [5.875, 6.904, 22.015], [5.875, 3.208, 21.978], [5.875, 10.596, 21.987], [3.913, 5.047, 23.17], [3.915, 1.348, 23.132], [3.914, 8.761, 23.183], [-0.007, 5.047, 23.17], [-0.005, 1.348, 23.132], [-0.006, 8.761, 23.182], [1.953, 5.013, 24.336], [1.956, 1.384, 24.311], [1.954, 8.783, 24.378], [5.874, 5.013, 24.336], [5.876, 1.384, 24.311], [5.875, 8.783, 24.378], [3.913, 6.902, 24.416], [3.916, 3.176, 24.417], [3.916, 10.624, 24.435], [-0.007, 6.902, 24.416], [-0.005, 3.176, 24.417], [-0.005, 10.624, 24.435]]}, "structure_relaxed_in_r2scan": {"lattice_angstrom": [[7.841, 0.0, 0.0], [0.0, 11.089, 0.0], [3.891, 4.559, 41.138]], "species": ["Si", "Si", "Si", "Si", "Si", "Si", "Zr", "Zr", "Zr", "Zr", "Zr", "Zr", "Si", "Si", "Si", "Si", "Ge", "Ge", "Si", "Si", "Ge", "Ge", "Si", "Si", "Si", "Si", "Ge", "Ge", "Ge", "Ge", "Si", "Si", "Si", "Si", "Ge", "Ge", "Si", "Si", "Ge", "Ge", "Si", "Si", "Si", "Si", "Ge", "Ge", "Ge", "Ge", "Si", "Si", "Si", "Si", "Ge", "Ge", "Ge", "Ge", "Si", "Si", "Si", "Si", "Ge", "Ge", "Ge", "Ge", "Si", "Si", "Si", "Si", "Ge", "Ge", "Ge", "Ge", "Si", "Si", "Si", "Si", "Ge", "Ge", "Ge", "Ge", "Si", "Si", "Si", "Si", "Ge", "Ge", "Ge", "Ge", "Si", "Si", "Si", "Si", "Ge", "Ge", "Ge", "Ge", "Ge", "Ge", "Si", "Si", "Ge", "Ge", "Si", "Si", "Si", "Si", "Ge", "Ge", "Si", "Si", "Ge", "Ge", "Ge", "Ge", "Ge", "Si", "Ni", "Zr", "Zr", "Zr", "Zr", "Zr", "Zr", "Si", "Si", "Si", "Si", "Si", "Si", "Ni", "Ni", "Ni", "Ni", "Ni", "Ni", "Ni", "Ni", "Ni", "Ni", "Ni", "Ni", "Si", "Si", "Si", "Si", "Si", "Si", "Zr", "Zr", "Zr", "Zr", "Zr", "Zr", "Si", "Si", "Si", "Si", "Si", "Si", "Ni", "Ni", "Ni", "Ni", "Ni", "Ni", "Ni", "Ni", "Ni", "Ni", "Ni", "Ni", "Si", "Si", "Si", "Si", "Si", "Si", "Zr", "Zr", "Zr", "Zr", "Zr", "Zr", "Si", "Si", "Si", "Si", "Si", "Si", "Ni", "Ni", "Ni", "Ni", "Ni", "Ni", "Ni", "Ni", "Ni", "Ni", "Ni", "Ni"], "cartesian_positions_angstrom": [[5.905, 6.094, -15.546], [1.985, 6.094, -15.546], [1.984, 2.373, -15.542], [5.906, 2.373, -15.542], [5.906, 9.694, -15.482], [1.984, 9.694, -15.482], [0.024, 0.41, -14.624], [3.944, 0.409, -14.626], [3.944, 7.885, -14.433], [0.023, 7.884, -14.431], [0.024, 4.261, -14.418], [3.944, 4.255, -14.416], [5.906, 1.753, -13.301], [1.988, 1.754, -13.301], [1.984, 6.078, -13.227], [5.903, 6.078, -13.227], [0.018, 9.797, -12.192], [3.938, 9.798, -12.192], [5.898, 8.19, -12.004], [1.98, 8.19, -12.004], [7.847, 4.326, -11.61], [3.926, 4.328, -11.607], [5.887, 2.969, -11.383], [1.967, 2.968, -11.383], [7.85, 10.943, -9.954], [3.929, 10.942, -9.953], [5.893, 7.061, -9.818], [1.971, 7.061, -9.817], [5.888, 1.244, -9.762], [1.969, 1.244, -9.762], [3.932, 5.698, -9.719], [0.011, 5.697, -9.721], [5.887, 2.73, -7.851], [1.967, 2.73, -7.851], [7.847, 9.718, -7.864], [3.927, 9.718, -7.864], [5.887, 8.362, -7.824], [1.966, 8.362, -7.824], [3.927, 4.148, -7.866], [0.007, 4.148, -7.867], [0.004, 0.015, -5.894], [0.003, 5.527, -5.889], [3.924, 0.015, -5.894], [3.924, 5.528, -5.889], [5.884, 6.923, -5.892], [5.885, 1.395, -5.866], [1.963, 6.923, -5.892], [1.964, 1.395, -5.866], [1.96, 2.772, -3.921], [1.96, 8.317, -3.921], [5.881, 2.772, -3.921], [5.881, 8.317, -3.921], [0.0, 9.703, -3.921], [0.0, 4.158, -3.921], [3.921, 9.703, -3.921], [3.921, 4.158, -3.921], [3.921, 5.545, -1.96], [3.921, 0.0, -1.96], [0.0, 5.545, -1.96], [0.0, 0.0, -1.96], [1.96, 1.386, -1.96], [1.96, 6.931, -1.96], [5.881, 1.386, -1.96], [5.881, 6.931, -1.96], [5.881, 8.317, 0.0], [5.881, 2.772, 0.0], [1.96, 8.317, 0.0], [1.96, 2.772, 0.0], [3.921, 4.158, 0.0], [3.921, 9.703, 0.0], [0.0, 4.158, 0.0], [0.0, 9.703, 0.0], [0.0, 0.0, 1.96], [0.0, 5.545, 1.96], [3.921, 0.0, 1.96], [3.921, 5.545, 1.96], [5.881, 6.931, 1.96], [5.881, 1.386, 1.96], [1.96, 6.931, 1.96], [1.96, 1.386, 1.96], [1.96, 2.772, 3.921], [1.96, 8.317, 3.921], [5.881, 2.772, 3.921], [5.881, 8.317, 3.921], [0.0, 9.703, 3.921], [0.0, 4.158, 3.921], [3.921, 9.703, 3.921], [3.921, 4.158, 3.921], [3.919, 5.539, 5.863], [3.92, 0.004, 5.896], [-0.001, 5.562, 5.837], [-0.001, -0.006, 5.893], [1.954, 1.361, 5.89], [1.962, 6.962, 5.914], [5.885, 1.362, 5.89], [5.878, 6.962, 5.914], [3.919, 4.006, 7.709], [-0.001, 4.067, 7.684], [1.952, 8.412, 7.863], [5.886, 8.412, 7.862], [3.919, 9.801, 7.925], [-0.002, 9.821, 7.94], [5.902, 2.661, 7.917], [1.936, 2.661, 7.917], [3.919, 5.594, 9.431], [-0.001, 5.603, 9.468], [1.979, 6.959, 9.737], [5.86, 6.958, 9.736], [-0.003, 11.02, 10.11], [3.918, 10.791, 10.167], [1.799, 1.699, 10.223], [6.034, 1.697, 10.223], [3.916, 4.169, 11.257], [-0.004, 3.981, 11.13], [-0.004, 8.809, 11.287], [3.916, 8.742, 11.323], [3.917, 1.609, 11.318], [1.983, 10.648, 12.491], [5.852, 10.649, 12.491], [1.962, 7.045, 12.561], [5.87, 7.045, 12.561], [5.89, 3.1, 12.793], [1.944, 3.1, 12.793], [3.916, 5.083, 13.547], [-0.004, 1.295, 13.566], [-0.004, 5.092, 13.479], [3.917, 1.338, 13.607], [3.916, 8.845, 13.643], [-0.004, 8.833, 13.674], [5.893, 5.076, 14.758], [1.938, 5.076, 14.758], [1.958, 8.768, 14.824], [5.874, 8.768, 14.824], [5.877, 1.337, 14.871], [1.957, 1.337, 14.871], [3.916, 6.933, 14.864], [-0.004, 6.917, 14.868], [3.916, 10.644, 14.95], [-0.005, 3.209, 14.914], [-0.004, 10.629, 14.964], [3.916, 3.229, 14.944], [5.881, 3.232, 16.062], [5.875, 10.584, 16.112], [5.876, 6.906, 16.047], [1.951, 3.232, 16.062], [1.957, 10.584, 16.112], [1.957, 6.906, 16.047], [3.916, 5.065, 17.225], [3.916, 1.368, 17.248], [3.916, 8.748, 17.251], [-0.005, 5.067, 17.219], [-0.005, 1.368, 17.244], [-0.004, 8.754, 17.249], [5.878, 3.222, 18.401], [5.877, 10.593, 18.436], [5.876, 6.896, 18.389], [1.954, 3.222, 18.401], [1.955, 10.593, 18.436], [1.955, 6.896, 18.389], [3.916, 3.222, 19.56], [3.916, 10.593, 19.576], [3.916, 6.898, 19.56], [-0.005, 3.223, 19.563], [-0.004, 10.592, 19.578], [-0.005, 6.895, 19.558], [5.877, 5.061, 19.672], [5.876, 1.373, 19.658], [5.876, 8.73, 19.667], [1.955, 5.061, 19.672], [1.956, 1.373, 19.658], [1.956, 8.73, 19.668], [3.916, 5.062, 20.838], [3.916, 1.364, 20.811], [3.916, 8.744, 20.828], [-0.005, 5.063, 20.839], [-0.005, 1.364, 20.81], [-0.005, 8.741, 20.826], [1.956, 6.916, 21.992], [1.956, 3.218, 21.999], [1.957, 10.599, 21.974], [5.876, 6.916, 21.992], [5.877, 3.218, 22.0], [5.874, 10.599, 21.975], [3.916, 5.054, 23.177], [3.916, 1.344, 23.14], [3.915, 8.768, 23.165], [-0.005, 5.053, 23.178], [-0.005, 1.345, 23.14], [-0.006, 8.764, 23.164], [1.956, 5.042, 24.31], [1.956, 1.372, 24.286], [1.955, 8.787, 24.348], [5.875, 5.041, 24.31], [5.876, 1.372, 24.286], [5.875, 8.787, 24.348], [3.915, 6.924, 24.408], [3.916, 3.178, 24.404], [3.916, 10.612, 24.426], [-0.006, 6.923, 24.41], [-0.005, 3.176, 24.405], [-0.005, 10.61, 24.423]]}}, {"contact_face": "(001)", "contact_strains_percent": [4.5, -1.4], "area_angstrom2": 87.0, "formula": "Ge52Ni24Si84Zr18", "electron_barrier_eV": 0.6, "hole_barrier_eV": 0.43, "interface_energy_J_per_m2": 1.42, "rough_electron_barriers_at_the_semiconductors_upper_and_lower_faces_from_the_field_in_its_middle_eV": [0.86, 0.34], "k_mesh": [6, 2, 1], "largest_force_eV_per_angstrom": 0.06, "relaxation_settled": true, "thickest_mixed_layer_angstrom": 0.0, "contact_atoms": 75, "contact_atoms_over_3.6_angstrom_from_the_semiconductors": 50, "structure_from_the_learned_potential": {"lattice_angstrom": [[0.0, 5.545, 0.0], [-15.682, 0.0, 0.0], [-2.102, 2.427, 37.877]], "species": ["Si", "Si", "Si", "Si", "Si", "Si", "Zr", "Zr", "Zr", "Zr", "Zr", "Zr", "Si", "Si", "Si", "Si", "Si", "Ge", "Si", "Ge", "Si", "Si", "Si", "Ge", "Ge", "Ge", "Si", "Ge", "Ge", "Ge", "Si", "Si", "Si", "Si", "Si", "Si", "Ge", "Ge", "Ge", "Si", "Ge", "Si", "Si", "Si", "Si", "Ge", "Ge", "Ge", "Ge", "Si", "Si", "Si", "Si", "Ge", "Ge", "Ge", "Ge", "Si", "Si", "Si", "Si", "Ge", "Ge", "Ge", "Ge", "Si", "Si", "Si", "Si", "Ge", "Ge", "Ge", "Ge", "Si", "Si", "Si", "Si", "Ge", "Ge", "Ge", "Ge", "Si", "Si", "Si", "Si", "Ge", "Ge", "Ge", "Ge", "Si", "Si", "Si", "Si", "Ge", "Ge", "Ge", "Ge", "Ge", "Ge", "Si", "Si", "Si", "Si", "Ge", "Ge", "Si", "Si", "Ge", "Ge", "Ge", "Ge", "Si", "Si", "Ge", "Si", "Si", "Si", "Si", "Ge", "Ge", "Ge", "Si", "Si", "Si", "Zr", "Zr", "Zr", "Zr", "Zr", "Zr", "Si", "Si", "Si", "Si", "Si", "Si", "Ni", "Ni", "Ni", "Ni", "Ni", "Ni", "Ni", "Ni", "Ni", "Ni", "Ni", "Ni", "Si", "Si", "Si", "Si", "Si", "Si", "Zr", "Zr", "Zr", "Zr", "Zr", "Zr", "Si", "Si", "Si", "Si", "Si", "Si", "Ni", "Ni", "Ni", "Ni", "Ni", "Ni", "Ni", "Ni", "Ni", "Ni", "Ni", "Ni"], "cartesian_positions_angstrom": [[-12.263, 3.905, -15.58], [-7.07, 3.92, -15.542], [-1.807, 3.974, -15.573], [-14.872, 1.185, -15.535], [-4.448, 1.233, -15.482], [-9.664, 1.119, -15.332], [-14.865, 3.981, -14.597], [-4.437, 4.036, -14.482], [-1.829, 1.268, -14.475], [-9.685, 3.838, -14.422], [-12.282, 1.069, -14.375], [-7.055, 1.138, -14.299], [-12.339, 3.696, -13.27], [-7.093, 3.854, -13.233], [-1.783, 3.969, -13.245], [-15.021, 0.941, -13.21], [-4.328, 0.976, -13.137], [-9.666, 1.832, -12.576], [-8.525, 5.232, -12.083], [-11.073, 5.273, -12.072], [-5.821, 2.398, -11.925], [-13.88, 2.513, -11.941], [-2.447, 2.082, -11.927], [-15.517, 4.355, -11.856], [-3.998, 3.979, -11.686], [-9.76, 1.678, -9.827], [-7.984, 0.07, -9.813], [-5.933, 1.285, -9.777], [-13.649, 1.392, -9.796], [-1.957, 1.218, -9.766], [-3.964, 5.416, -9.773], [-11.603, 0.154, -9.776], [-15.605, 5.518, -9.783], [-1.964, 2.718, -7.876], [-5.916, 2.737, -7.861], [-13.678, 2.792, -7.854], [-7.839, 4.188, -7.864], [-11.742, 4.221, -7.863], [-15.672, 4.106, -7.848], [-9.796, 2.861, -7.791], [-3.939, 4.079, -7.808], [-11.762, 0.022, -5.878], [-7.835, 0.009, -5.887], [-3.923, -0.015, -5.886], [0.007, -0.012, -5.897], [-13.717, 1.397, -5.889], [-9.797, 1.399, -5.884], [-5.882, 1.383, -5.879], [-1.955, 1.369, -5.886], [-9.802, 2.772, -3.921], [-5.881, 2.772, -3.921], [-1.96, 2.772, -3.921], [-13.722, 2.772, -3.921], [-11.762, 4.158, -3.921], [-7.841, 4.158, -3.921], [-3.921, 4.158, -3.921], [0.0, 4.158, -3.921], [-7.841, 0.0, -1.96], [-3.921, 0.0, -1.96], [0.0, 0.0, -1.96], [-11.762, 0.0, -1.96], [-9.802, 1.386, -1.96], [-5.881, 1.386, -1.96], [-1.96, 1.386, -1.96], [-13.722, 1.386, -1.96], [-5.881, 2.772, 0.0], [-1.96, 2.772, 0.0], [-13.722, 2.772, 0.0], [-9.802, 2.772, 0.0], [-7.841, 4.158, 0.0], [-3.921, 4.158, 0.0], [0.0, 4.158, 0.0], [-11.762, 4.158, 0.0], [-3.921, 0.0, 1.96], [0.0, 0.0, 1.96], [-11.762, 0.0, 1.96], [-7.841, 0.0, 1.96], [-5.881, 1.386, 1.96], [-1.96, 1.386, 1.96], [-13.722, 1.386, 1.96], [-9.802, 1.386, 1.96], [-1.96, 2.772, 3.921], [-13.722, 2.772, 3.921], [-9.802, 2.772, 3.921], [-5.881, 2.772, 3.921], [-3.921, 4.158, 3.921], [0.0, 4.158, 3.921], [-11.762, 4.158, 3.921], [-7.841, 4.158, 3.921], [-0.003, -0.019, 5.906], [-11.765, 0.0, 5.888], [-7.846, -0.019, 5.906], [-3.925, 0.034, 5.844], [-1.944, 1.396, 5.892], [-13.737, 1.38, 5.885], [-9.791, 1.381, 5.886], [-5.902, 1.396, 5.892], [-3.926, 4.152, 7.75], [-11.767, 4.092, 7.809], [-1.96, 2.791, 7.856], [-5.893, 2.79, 7.857], [-13.743, 2.76, 7.851], [-9.793, 2.76, 7.853], [-15.685, 4.186, 7.917], [-7.848, 4.186, 7.918], [-3.929, 5.552, 9.671], [-11.77, 5.411, 9.779], [-13.666, 1.328, 9.772], [-9.872, 1.329, 9.776], [-1.976, 1.418, 9.817], [-5.878, 1.419, 9.819], [-7.839, 5.576, 9.916], [-0.018, 5.573, 9.916], [-3.926, 4.084, 11.536], [-12.982, 2.294, 11.895], [-10.557, 2.295, 11.899], [-2.059, 2.503, 12.013], [-5.796, 2.502, 12.015], [-11.764, 4.464, 12.067], [-7.502, 4.559, 12.084], [-0.346, 4.561, 12.089], [-3.928, 0.737, 12.873], [-9.065, 0.779, 12.953], [-14.465, 0.777, 12.954], [-9.241, 3.598, 14.081], [-14.289, 3.595, 14.08], [-11.763, 0.778, 14.129], [-6.531, 0.885, 14.142], [-1.32, 0.88, 14.14], [-3.931, 3.601, 14.203], [-1.288, 3.614, 14.998], [-6.566, 3.62, 15.009], [-11.762, 3.559, 15.102], [-3.927, 0.816, 15.213], [-9.154, 0.824, 15.258], [-14.375, 0.82, 15.257], [-10.473, 4.948, 16.418], [-7.835, 2.253, 16.401], [-15.691, 4.945, 16.385], [-13.052, 2.202, 16.42], [-5.26, 4.968, 16.4], [-2.603, 2.243, 16.382], [-10.468, 2.209, 16.43], [-7.842, 4.952, 16.401], [-15.698, 2.249, 16.392], [-13.048, 4.95, 16.414], [-5.255, 2.239, 16.389], [-2.599, 4.958, 16.391], [-11.76, 0.803, 17.643], [-9.155, 3.591, 17.633], [-1.301, 0.826, 17.58], [-14.37, 3.588, 17.61], [-6.555, 0.834, 17.607], [-3.93, 3.601, 17.595], [-14.369, 0.809, 18.767], [-11.761, 3.571, 18.793], [-3.93, 0.837, 18.749], [-1.308, 3.599, 18.752], [-9.16, 0.818, 18.79], [-6.547, 3.609, 18.774], [-11.763, 0.793, 19.978], [-9.162, 3.583, 19.95], [-1.303, 0.826, 19.911], [-14.36, 3.573, 19.922], [-6.555, 0.848, 19.942], [-3.937, 3.607, 19.916], [-13.044, 4.904, 21.181], [-10.478, 2.214, 21.198], [-2.612, 4.985, 21.107], [-15.668, 2.202, 21.124], [-7.864, 4.989, 21.155], [-5.254, 2.25, 21.157], [-13.05, 2.214, 21.184], [-10.482, 4.92, 21.197], [-2.601, 2.235, 21.11], [-15.669, 4.967, 21.109], [-7.857, 2.23, 21.19], [-5.238, 5.006, 21.132]]}, "structure_relaxed_in_r2scan": {"lattice_angstrom": [[0.0, 5.545, 0.0], [-15.682, 0.0, 0.0], [-2.064, 2.496, 37.858]], "species": ["Si", "Si", "Si", "Si", "Si", "Si", "Zr", "Zr", "Zr", "Zr", "Zr", "Zr", "Si", "Si", "Si", "Si", "Si", "Ge", "Si", "Ge", "Si", "Si", "Si", "Ge", "Ge", "Ge", "Si", "Ge", "Ge", "Ge", "Si", "Si", "Si", "Si", "Si", "Si", "Ge", "Ge", "Ge", "Si", "Ge", "Si", "Si", "Si", "Si", "Ge", "Ge", "Ge", "Ge", "Si", "Si", "Si", "Si", "Ge", "Ge", "Ge", "Ge", "Si", "Si", "Si", "Si", "Ge", "Ge", "Ge", "Ge", "Si", "Si", "Si", "Si", "Ge", "Ge", "Ge", "Ge", "Si", "Si", "Si", "Si", "Ge", "Ge", "Ge", "Ge", "Si", "Si", "Si", "Si", "Ge", "Ge", "Ge", "Ge", "Si", "Si", "Si", "Si", "Ge", "Ge", "Ge", "Ge", "Ge", "Ge", "Si", "Si", "Si", "Si", "Ge", "Ge", "Si", "Si", "Ge", "Ge", "Ge", "Ge", "Si", "Si", "Ge", "Si", "Si", "Si", "Si", "Ge", "Ge", "Ge", "Si", "Si", "Si", "Zr", "Zr", "Zr", "Zr", "Zr", "Zr", "Si", "Si", "Si", "Si", "Si", "Si", "Ni", "Ni", "Ni", "Ni", "Ni", "Ni", "Ni", "Ni", "Ni", "Ni", "Ni", "Ni", "Si", "Si", "Si", "Si", "Si", "Si", "Zr", "Zr", "Zr", "Zr", "Zr", "Zr", "Si", "Si", "Si", "Si", "Si", "Si", "Ni", "Ni", "Ni", "Ni", "Ni", "Ni", "Ni", "Ni", "Ni", "Ni", "Ni", "Ni"], "cartesian_positions_angstrom": [[-12.293, 3.817, -15.553], [-7.127, 3.826, -15.524], [-1.85, 3.873, -15.522], [-14.905, 1.076, -15.507], [-4.503, 1.116, -15.462], [-9.705, 1.034, -15.305], [-14.882, 3.871, -14.57], [-4.508, 3.927, -14.456], [-1.866, 1.198, -14.474], [-9.724, 3.758, -14.39], [-12.34, 1.012, -14.4], [-7.105, 1.038, -14.307], [-12.292, 3.646, -13.236], [-7.174, 3.806, -13.215], [-1.849, 3.934, -13.178], [-15.081, 0.895, -13.184], [-4.377, 0.874, -13.126], [-9.622, 1.975, -12.344], [-8.568, 5.264, -12.079], [-11.094, 5.355, -12.101], [-5.783, 2.425, -11.968], [-13.864, 2.471, -11.965], [-2.481, 1.953, -11.936], [-15.546, 4.352, -11.856], [-3.93, 3.98, -11.668], [-9.757, 1.666, -9.744], [-7.974, 0.076, -9.812], [-5.922, 1.32, -9.799], [-13.645, 1.395, -9.789], [-1.924, 1.247, -9.751], [-3.942, 5.45, -9.758], [-11.604, 0.148, -9.78], [-15.598, 5.51, -9.758], [-1.958, 2.737, -7.86], [-5.906, 2.748, -7.858], [-13.674, 2.787, -7.843], [-7.823, 4.204, -7.863], [-11.743, 4.223, -7.864], [-15.659, 4.106, -7.827], [-9.785, 2.882, -7.756], [-3.937, 4.095, -7.803], [-11.756, 0.021, -5.88], [-7.824, 0.014, -5.884], [-3.919, -0.01, -5.882], [0.015, -0.007, -5.891], [-13.708, 1.394, -5.883], [-9.79, 1.398, -5.875], [-5.877, 1.388, -5.878], [-1.951, 1.369, -5.883], [-9.802, 2.772, -3.921], [-5.881, 2.772, -3.921], [-1.96, 2.772, -3.921], [-13.722, 2.772, -3.921], [-11.762, 4.158, -3.921], [-7.841, 4.158, -3.921], [-3.921, 4.158, -3.921], [0.0, 4.158, -3.921], [-7.841, 0.0, -1.96], [-3.921, 0.0, -1.96], [0.0, 0.0, -1.96], [-11.762, 0.0, -1.96], [-9.802, 1.386, -1.96], [-5.881, 1.386, -1.96], [-1.96, 1.386, -1.96], [-13.722, 1.386, -1.96], [-5.881, 2.772, 0.0], [-1.96, 2.772, 0.0], [-13.722, 2.772, 0.0], [-9.802, 2.772, 0.0], [-7.841, 4.158, 0.0], [-3.921, 4.158, 0.0], [0.0, 4.158, 0.0], [-11.762, 4.158, 0.0], [-3.921, 0.0, 1.96], [0.0, 0.0, 1.96], [-11.762, 0.0, 1.96], [-7.841, 0.0, 1.96], [-5.881, 1.386, 1.96], [-1.96, 1.386, 1.96], [-13.722, 1.386, 1.96], [-9.802, 1.386, 1.96], [-1.96, 2.772, 3.921], [-13.722, 2.772, 3.921], [-9.802, 2.772, 3.921], [-5.881, 2.772, 3.921], [-3.921, 4.158, 3.921], [0.0, 4.158, 3.921], [-11.762, 4.158, 3.921], [-7.841, 4.158, 3.921], [-0.004, -0.005, 5.891], [-11.763, 0.02, 5.873], [-7.839, -0.005, 5.891], [-3.921, 0.031, 5.854], [-1.948, 1.4, 5.892], [-13.739, 1.388, 5.88], [-9.787, 1.388, 5.88], [-5.895, 1.401, 5.892], [-3.921, 4.163, 7.768], [-11.763, 4.126, 7.782], [-1.958, 2.798, 7.858], [-5.886, 2.801, 7.856], [-13.733, 2.793, 7.827], [-9.793, 2.794, 7.826], [-15.685, 4.201, 7.89], [-7.842, 4.202, 7.89], [-3.923, 5.576, 9.683], [-11.76, 5.469, 9.73], [-13.65, 1.399, 9.765], [-9.874, 1.402, 9.763], [-1.974, 1.453, 9.855], [-5.872, 1.45, 9.848], [-7.86, 5.613, 9.862], [0.016, 5.614, 9.859], [-3.928, 4.106, 11.571], [-13.021, 2.348, 11.915], [-10.514, 2.342, 11.914], [-1.964, 2.609, 12.052], [-5.875, 2.579, 12.054], [-11.748, 4.533, 12.006], [-7.676, 4.459, 11.96], [-0.151, 4.442, 11.945], [-3.932, 0.729, 12.882], [-9.043, 0.778, 12.943], [-14.486, 0.774, 12.939], [-9.208, 3.573, 14.134], [-14.325, 3.568, 14.134], [-11.767, 0.795, 14.115], [-6.534, 0.848, 14.17], [-1.321, 0.849, 14.158], [-3.93, 3.548, 14.224], [-1.298, 3.574, 15.018], [-6.559, 3.576, 15.034], [-11.764, 3.51, 15.069], [-3.927, 0.766, 15.219], [-9.162, 0.787, 15.249], [-14.372, 0.785, 15.243], [-10.481, 4.893, 16.402], [-7.833, 2.221, 16.415], [-15.681, 4.908, 16.384], [-13.051, 2.168, 16.433], [-5.263, 4.919, 16.418], [-2.61, 2.214, 16.392], [-10.474, 2.175, 16.451], [-7.853, 4.914, 16.402], [-15.704, 2.219, 16.405], [-13.049, 4.897, 16.405], [-5.249, 2.206, 16.406], [-2.598, 4.908, 16.411], [-11.765, 0.756, 17.634], [-9.159, 3.559, 17.636], [-1.304, 0.789, 17.575], [-14.369, 3.549, 17.618], [-6.556, 0.794, 17.604], [-3.932, 3.569, 17.615], [-14.38, 0.792, 18.754], [-11.765, 3.557, 18.779], [-3.93, 0.815, 18.732], [-1.304, 3.57, 18.729], [-9.158, 0.794, 18.766], [-6.55, 3.58, 18.756], [-11.767, 0.76, 19.978], [-9.159, 3.552, 19.947], [-1.318, 0.799, 19.9], [-14.372, 3.54, 19.929], [-6.554, 0.813, 19.941], [-3.936, 3.58, 19.934], [-13.058, 4.87, 21.173], [-10.482, 2.199, 21.174], [-2.603, 4.965, 21.108], [-15.685, 2.155, 21.121], [-7.87, 4.962, 21.138], [-5.252, 2.214, 21.153], [-13.05, 2.197, 21.173], [-10.481, 4.879, 21.19], [-2.609, 2.196, 21.117], [-15.674, 4.96, 21.092], [-7.854, 2.191, 21.182], [-5.244, 4.977, 21.14]]}}], "notes_on_the_results": {"notes": ["the search could add or remove atoms at the chemical potentials given, as if from a reservoir, and the interface energy includes what that gained; had the two crystals been their only source, with pure elements left over, the same cells would give 2.11 J/m², or less if those elements reacted in turn"]}, "run_times": ["structure search with the learned potential PET-MAD, 6 runs (138 to 201 atoms): 741 to 1,315 s each on 16 vCPUs (AMD EPYC).", "r²SCAN relaxation in our DFT code, 3 runs (178 to 201 atoms): 228 to 282 s each on 16 vCPUs (AMD EPYC, Intel Xeon).", "r²SCAN single point in our DFT code (194 atoms): 526 s on 60 vCPUs (Intel Xeon).", "r²SCAN single point in our DFT code, 2 runs (178 to 201 atoms): 229 to 277 s each on 16 vCPUs (AMD EPYC)."]}